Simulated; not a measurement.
{"formula": "CoP2", "space_group": "P2_1/c", "property": "surface energy and band edges", "of": {"face": "(1 0 0)", "termination": "P, with Co at 0.34 Å beneath it as cut"}, "method": {"name": "r²SCAN on a slab, with HSE06 for the band edges that are marked so", "program": "dft", "known_error": "In our tests on ten faces, ionisation energies were on average 0.4 eV off in HSE06 and 0.8 in r²SCAN, and up to 1.1 and 1.7 too low (MgO), and seven faces' affinities 0.3 and 0.4 eV off on average, and up to 0.9 and 1.2; the surface energy is untested."}, "notes": ["The slab has no spin, so any moment that Co would take up at the face is left out.", "The band edges given are the crystal's own.", "The surface stress is rough: in our test on one face of a metal, it went from 0.8 to 1.9 N/m with the mesh and the thickness.", "The cut breaks 13.0 Co–P (2.20 Å) and 6.5 Co–Co (2.65 Å) bonds per nm², for the two new faces together.", "The slab is bare and stoichiometric. A learned potential (PET-OMat) chose its cut and starting positions, from which r²SCAN relaxed it, with its middle held. A reconstruction may have been missed."], "caution": "Some of these results are doubtful; see the notes after them.", "values": {"surface_energy_J_per_m2": 1.4, "ionisation_energy_eV": 5.61, "electron_affinity_eV": 5.05, "ionisation_energy_hse06_eV": 5.87, "electron_affinity_hse06_eV": 5.1, "work_function_eV": 5.2, "gap_at_face_eV": 0.0, "tensile_surface_stress_averaged_over_directions_N_per_m": -0.6, "outer_atoms_move_out_from_slab_middle_A": {"P": -0.23}}, "structure": {"cell": {"a": 5.519, "b": 5.523, "c": 5.586, "beta": 114.34}, "sites": [["Co", "4e", 0.2279, 0.0019, 0.2123], ["P", "4e", 0.1607, 0.1279, 0.8187], ["P", "4e", 0.3424, 0.6262, 0.1327]], "relaxed_in": "r²SCAN", "starting_structure": "a measured one from the Crystallography Open Database", "slab": {"atoms": 48, "thickness_A": 20.1, "surface_cell": {"a": 5.52, "b": 5.59, "gamma": 90.0}}}, "ground_state": {"method": "r²SCAN", "program": "dft", "energy_above_hull_meV_per_atom": 0, "magnetic_order": "none"}, "notes_on_the_results": {"notes": ["The face has states of its own at the Fermi level. Moments or a larger reconstruction could open a gap and lower the energy.", "The band edges in HSE06 rest on its gap for the crystal, of 0.77 eV. If this gap lies between the filled and the empty d levels of Co, HSE06 may overstate it, since in pyrite it sets such levels over 1 eV farther apart than GW does (Zhang and Jiang, 2021, Front. Chem. 9, 747972).", "HSE06 was run on a mesh that is coarse for a slab with no gap, so its band edges are less sure.", "Another cut of this face gives 1.31 J/m².", "The remaining notes are on the crystal's structure and ground state.", "Learned potentials relaxed some other structures of this formula and put them higher, and DFT didn't calculate them, so one may still be lower.", "At its size, the gap in r²SCAN is typically 20 to 40% too narrow, by our tests, and can be under half the real one."]}, "run_times": {"this_property": ["The learned potential PET-OMat, first guess at the structure, which DFT may not use (12 atoms): 7 s on 4 vCPUs (AMD EPYC).", "The learned potential PET-OMat, screening and relaxations of candidate slabs, 3 runs (at most 128 atoms): from 49 s (1 face) to 5.2 min (14 faces) on 16 vCPUs (AMD EPYC), summing to 6.8 min.", "r²SCAN relaxation in a fixed cell, 10 runs (cell with vacuum): from 18 s (24 atoms, 16 k-points, 8 steps) to 59 s (36 atoms, 49 k-points, 6 steps) on 16 vCPUs (AMD EPYC), summing to 4.8 min.", "r²SCAN single point, 11 runs: from 13 s (36 atoms, 16 k-points, cell with vacuum) to 60 s (48 atoms, 100 k-points, cell with vacuum) on 16 vCPUs (AMD EPYC), summing to 5.5 min.", "r²SCAN single point, 5 runs: from 15 s (12 atoms, 252 k-points) to 42 s (24 atoms, 16 k-points, cell with vacuum) on 4 vCPUs (AMD EPYC), summing to 2.1 min.", "r²SCAN single point with band energies, 2 runs (36 k-points, cell with vacuum): 47 s (48 atoms, bands at 28 k-points) and 61 s (36 atoms, bands at 38 k-points) on 16 vCPUs (AMD EPYC).", "r²SCAN single point with band energies, 2 runs (12 atoms, bands at 1 k-point): 10 s (90 k-points) and 21 s (144 k-points) on 4 vCPUs (AMD EPYC).", "HSE06 single point with band energies (12 atoms, 90 k-points, bands at 9 k-points): 32 s on 16 vCPUs (AMD EPYC).", "HSE06 single point, 4 runs (cell with vacuum): from 3.2 min (24 atoms, 9 k-points) to 34 min (36 atoms, 16 k-points) on 16 vCPUs (AMD EPYC), summing to 52 min.", "Together these used 19 vCPU-hours.", "These runs were for 4 cuts of its faces together."]}}